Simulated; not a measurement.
{"formula": "Ti3VIn2N2", "space_group": "P3m1", "property": "magnetic ground state among collinear orders", "method": {"name": "r²SCAN", "program": "dft", "known_error": "On metals of V to Ni other than oxides and halides in our tests, it told rightly whether a magnet has a net moment or is an antiferromagnet in 82 of 96, made strong magnets' net moments 14% too large on average, and gave moments to 13 of 22 that have no magnetic order. Its competing phases and elements may have used any of our builds. Put on one zero, their energies agreed within 0.13 meV per atom in nine of ten, but about one magnetic run in fifty ended in another state."}, "notes": ["The moments are spins alone, and a site's is that within a sphere whose radius is about 0.4 of its atom's shortest bond.", "A label such as Ti1 counts that element's sites, in the structure's order.", "Plain r²SCAN's moments in the antiferromagnetic metals that we tested were about right where the measured ones are large, but 1 to 2 μB too high where those are about 2 μB or less. Plain r²SCAN also gives moments, small or large, to many metals that have no magnetic order."], "caution": "Some of these results are doubtful; see the notes after them.", "structure": {"cell": {"a": 3.052, "c": 13.914}, "sites": [["Ti", "1a", 0, 0, 0], ["Ti", "1a", 0, 0, 0.3444], ["Ti", "1b", "1/3", "2/3", 0.5071], ["V", "1b", "1/3", "2/3", 0.8455], ["In", "1a", 0, 0, 0.6792], ["In", "1b", "1/3", "2/3", 0.1725], ["N", "1c", "2/3", "1/3", 0.4255], ["N", "1c", "2/3", "1/3", 0.922]], "relaxed_in": "r²SCAN", "starting_structure": "a calculated one from the Open Quantum Materials Database"}, "values": {"magnetic_order": "antiferromagnetic", "kind_of_order_is_decided_in_this_method": true, "net_moment_μB_per_formula_unit": 0.0, "site_moments_μB": {"Ti1": [0.13, -0.13], "Ti2": [0.03, -0.03], "V": [1.01, -1.01]}, "list_of_orders": [{"order": "spins opposed in 2/3 of the V–V pairs at 3.07 Å, 1/3 at 5.32 Å and all at 13.76 Å", "energy_meV_per_magnetic_atom": -16.8}, {"order": "spins opposed in 2/3 of the V–V pairs at 3.07 Å, 1/3 at 5.32 Å and none at 13.76 Å", "energy_meV_per_magnetic_atom": -16.5}, {"order": "spins opposed in 2/3 of the V–V pairs at 3.07 Å, 1/3 at 5.32 Å and half at 13.76 Å", "energy_meV_per_magnetic_atom": -13.5}, {"order": "the ground state's order (spins opposed in 2/3 of the V–V pairs at 3.07 Å, 2/3 at 5.32 Å and none at 13.76 Å)", "energy_meV_per_magnetic_atom": -11.2}, {"order": "parallel spins (0.8 μB on V)", "energy_meV_per_magnetic_atom": 0}]}, "ground_state": {"method": "r²SCAN", "program": "dft", "energy_above_hull_meV_per_atom": 38}, "notes_on_the_results": {"notes": ["By their coarse meshes of k-points, the list's energies can be several meV off.", "Spins are opposed in 2/3 of the V–V pairs at 3.05 Å. The spins form alternating (100) layers, 2.6 Å apart.", "This is the lowest state found from nine collinear starts. The list's distances and energies, per V, are from rougher runs with fewer k-points, on the structure relaxed from parallel spins. With the two compared states relaxed and with the full k-points, this state lies 45 meV per V below parallel spins. The order that is lowest in the list has no final run to set against this one, so the pattern of the opposed spins is in doubt. The list leaves out further states, from −8.9 up.", "By our own fit to the orders' energies, the V–V pairs at 3.07 Å favour opposed spins, yet this order has 1/3 of them parallel. So a non-collinear order, which this search leaves out, is likely to be lower.", "This order ends lower than in the list, after a relaxation that strains the crystal by up to 1.1%."]}}